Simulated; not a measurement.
{"formula": "Mn2Zr3Se8", "space_group": "C2/m", "property": "orbital make-up of the electronic states", "method": {"name": "r²SCAN+rVV10, with Löwdin's projections of the states", "program": "our DFT code", "known_error": "In our tests on 61 crystals, our DFT code and VASP agreed within 0.05 eV on a centre and 1 point on a share nine times in ten, but another choice of orbitals often changes a share by 10 to 60% of itself, and typically moves a centre by 0.1 eV, or by 0.3 for an early metal's d and 0.7 for a metal's p."}, "notes": ["Our DFT code projects the states on free atoms' orbitals, made orthogonal by Löwdin's method, and our own script averages over energy, so counts and shares are approximate.", "A shell's centre is the mean energy of the middle 80% of its filled states, over all its element's atoms, and its marks are the means around their 10% and 90% points. Its count includes its share of the bonds, so a formally empty shell has one too.", "Energies are from the valence-band top, and states are counted down to −12 eV, or −17 for Zr 4d and Se 4p. A shell may have gaps between its marks, so its centre is a mean and needn't be a level. Weight in a distant band can pull a mark far out, and the centre too.", "The shares of the highest filled and the lowest empty state are means over any states that are degenerate with them. Those within 0.3 eV can differ, since a flatter band nearby can outweigh that state.", "The rest of the states lies in shells that aren't named, such as most elements' outer s, or in no orbital, as between the atoms. Most metals' empty p shells aren't projected on, so their neighbours' counts and shares take in part of that weight.", "These states are calculated without spin–orbit coupling, which would split Se 4p.", "The remaining notes are on the crystal's structure and ground state.", "Without a U, the gap in r²SCAN+rVV10 of a compound with moments on an open d shell can be several times too narrow.", "r²SCAN+rVV10 can choose the wrong magnetic order, or give one to a crystal that really has none."], "caution": "The crystal's structure or ground state is in some doubt; see the notes after the results.", "values": {"filled_shells": {"Mn 3d": {"electrons_per_atom": 5.3, "centre_eV": -2.99, "lower_mark_eV": -4.2, "upper_mark_eV": -1.1}, "Zr 4d": {"electrons_per_atom": 2.7, "centre_eV": null, "lower_mark_eV": null, "upper_mark_eV": -1.4}, "Se 4p": {"electrons_per_atom": 4.7, "centre_eV": -2.75, "lower_mark_eV": -4.5, "upper_mark_eV": -0.9}}, "shares_within_0.3_eV_of_the_valence_band_top_percent": {"Se 4p": 66, "Mn 3d": 20, "Zr 4d": 11, "the rest": 3}, "shares_within_0.3_eV_of_the_conduction_band_bottom_percent": {"Zr 4d": 68, "Se 4p": 18, "Mn 3d": 8, "the rest": 6}, "shares_of_the_highest_filled_state_percent": {"Se 4p": 64, "Mn 3d": 20, "Zr 4d": 14, "the rest": 2}, "shares_of_the_lowest_empty_state_percent": {"Zr 4d": 75, "Se 4p": 11, "Mn 3d": 8, "the rest": 5}}, "structure": {"cell": {"a": 13.296, "b": 7.658, "c": 6.62, "beta": 110.38}, "sites": [["Mn", "4i", 0.2524, 0, 0.4919], ["Zr", "2a", 0, 0, 0], ["Zr", "4h", 0, 0.2607, 0.5], ["Se", "4i", 0.1245, 0, 0.7567], ["Se", "4i", 0.3741, 0, 0.2542], ["Se", "8j", 0.125, 0.2455, 0.2543]], "relaxed_in": "r²SCAN+rVV10", "starting_structure": "a calculated one from the Alexandria database"}, "ground_state": {"method": "r²SCAN+rVV10", "program": "our DFT code", "energy_above_hull_meV_per_atom": 51, "magnetic_order": "antiferromagnetic"}, "notes_on_the_results": {"notes": ["Part of Zr 4d lies far down, among the s bands, which pull its lower mark down to −9.4 eV, and can pull its centre too, which comes out at −3.33 eV, so neither is given as a value.", "The remaining notes are on the crystal's structure and ground state.", "The crystal's relaxation moved far from the starting structure."]}, "run_times": {"this_property": ["Our DFT code, r²SCAN+rVV10 single point with density of states (26 atoms, 5×5×5 k-mesh, 9×9×9 k-mesh for the density of states, spin-polarised): 6.4 min on 16 vCPUs (AMD EPYC)."]}}